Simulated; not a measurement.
{"formula": "Pb2V2O5(SeO3)2", "space_group": "P-1", "property": "relaxed structure and ground state", "method": {"name": "PBE+D3", "program": "dft", "in_general": "The crystal is relaxed with density functional theory in a plane-wave PAW code, using PBE+D3, with spin. That is PBE, a GGA functional, with the D3(BJ) correction for dispersion forces. DFT starts from a learned potential's guess (PET-MAD or PET-OMat) where that lies near the starting structure, and from the starting structure too where the guess goes far. A few collinear magnetic orders are tried wherever a moment survives, and the relaxation keeps the starting symmetry unless such an order lowers it. All this is at 0 K, for perfectly ordered crystals, without zero-point energy, spin–orbit coupling or a Hubbard U.", "caveats": ["Spin–orbit coupling, which is left out, may narrow this gap. In our tests on 186 insulators with lead, pooled over methods from PBE and r²SCAN to hybrids and G₀W₀, it took 0.3 eV off the gap in the median, and up to 1.4."]}, "values": {"volume_Å3_per_atom": 14.21, "density_g_per_cm3": 5.84, "formation_energy_eV_per_atom": -1.579, "band_gap_eV": 2.39, "least_direct_gap_eV": 2.46, "magnetic_order": "none"}, "structure": {"cell": {"a": 6.861, "b": 7.217, "c": 9.898, "alpha": 97.03, "beta": 92.84, "gamma": 95.38}, "sites": [["Pb", "2i", 0.1273, 0.4544, 0.2545], ["Pb", "2i", 0.176, 0.1428, 0.8954], ["V", "2i", 0.3331, 0.9462, 0.2483], ["V", "2i", 0.3356, 0.8385, 0.5501], ["Se", "2i", 0.3368, 0.6611, 0.9514], ["Se", "2i", 0.3413, 0.4017, 0.598], ["O", "2i", 0.1201, 0.7537, 0.9215], ["O", "2i", 0.1142, 0.7318, 0.5337], ["O", "2i", 0.1322, 0.7877, 0.2264], ["O", "2i", 0.2281, 0.3986, 0.7467], ["O", "2i", 0.2601, 0.1264, 0.1789], ["O", "2i", 0.2667, 0.4719, 0.0371], ["O", "2i", 0.3297, 0.0239, 0.4349], ["O", "2i", 0.3639, 0.9743, 0.7076], ["O", "2i", 0.4437, 0.7007, 0.3692], ["O", "2i", 0.4531, 0.8225, 0.089], ["O", "2i", 0.4613, 0.6316, 0.6233]], "relaxed_in": "PBE+D3", "starting_structure": "a measured one from the Crystallography Open Database", "before_relaxation": {"space_group": "P-1", "cell": {"a": 6.832, "b": 7.181, "c": 9.857, "alpha": 96.03, "beta": 93.66, "gamma": 95.45}, "sites": [["Pb", "2i", 0.1366, 0.4492, 0.2531], ["Pb", "2i", 0.1778, 0.1435, 0.8967], ["V", "2i", 0.3343, 0.9421, 0.2479], ["V", "2i", 0.3427, 0.8411, 0.5517], ["Se", "2i", 0.3335, 0.6621, 0.953], ["Se", "2i", 0.3416, 0.403, 0.6021], ["O", "2i", 0.1173, 0.7511, 0.9223], ["O", "2i", 0.1202, 0.7345, 0.5298], ["O", "2i", 0.1332, 0.785, 0.2276], ["O", "2i", 0.2287, 0.3922, 0.7468], ["O", "2i", 0.2608, 0.1207, 0.175], ["O", "2i", 0.2685, 0.4733, 0.0389], ["O", "2i", 0.3345, 0.0283, 0.4327], ["O", "2i", 0.3615, 0.972, 0.7088], ["O", "2i", 0.4472, 0.7025, 0.3676], ["O", "2i", 0.451, 0.8193, 0.0872], ["O", "2i", 0.4632, 0.6279, 0.6275]]}}, "measured": ["Measured at an unlisted temperature: a = 6.832 Å, b = 7.181 Å, c = 9.857 Å, α = 96.03°, β = 93.66° and γ = 95.45° (Li et al., Inorganic Chemistry, 2010; COD 4315913). The relaxed volume is 1.2% larger. In the measured cell, the relaxed fractional coordinates put every atom within 0.08 Å of its measured place."], "notes_on_the_results": {"notes": ["Relaxed Pb₂V₂O₅(SeO₃)₂: space group P-1, 34 atoms in the primitive cell, 14.21 Å³ per atom, 5.84 g/cm³", "Neighbours: Pb1 has 6 O at 2.41 to 2.77 Å [2 more O at 3.09 to 3.16 Å]. Pb2 has 8 O at 2.50 to 2.88 Å [1 more O at 3.41 Å]. V1 and V2 have 6 O (5 at 1.63 to 2.14 and 1 at 2.40 to 2.41 Å) [VO₆ octahedron, uneven bonds, angles 72 to 108°]. Se1 and Se2 have 3 O at 1.70 to 1.78 Å [SeO₃ trigonal pyramid]. O1 has 1 Se at 1.71 Å and 3 Pb (1 at 2.60, 1 at 2.84 and 1 at 2.88 Å). O2 has 1 V at 1.63 Å. O3 has 1 V at 1.69 Å and 2 Pb at 2.45 and 2.50 Å. O4 and O6 have 1 Se at 1.70 to 1.74 Å and 2 Pb at 2.41 to 2.75 Å. O5 has 1 V at 1.65 Å and 2 Pb at 2.65 and 2.86 Å. O7 has 3 V (1 at 1.86, 1 at 1.87 and 1 at 2.40 Å, the nearest two 117° apart). O8 has 2 V at 1.73 and 2.11 Å (108° apart) and 1 Pb at 2.56 Å. O9 has 1 Se at 1.74 Å, 2 V at 2.14 and 2.41 Å and 1 Pb at 2.77 Å. O10 has 1 Se at 1.78 Å, 1 V at 1.97 Å (Se–O–V 128°) and 1 Pb at 2.53 Å. O11 has 1 Se at 1.76 Å and 1 V at 1.99 Å (Se–O–V 120°). The shortest V–V distance is 3.11 Å, Pb–V 3.67 Å and Pb–Pb 3.87 Å.", "Formation energy: −1.579 eV per atom, from fcc Pb (space group Fm-3m), bcc V (space group Im-3m), trigonal Se (space group P3_121) and O₂ molecules.", "Magnetism: no moments survive from a start with parallel spins.", "Band gap (PBE+D3): 2.39 eV, indirect, from a point near k = (0.28, 0.08, −0.44) to a point near k = (−0.42, 0.39, 0.35). The least direct gap is 2.46 eV, at a point near k = (0.45, 0.32, −0.59). Spin–orbit coupling, which is left out, may narrow this gap. In our tests on 186 insulators with lead, pooled over methods from PBE and r²SCAN to hybrids and G₀W₀, it took 0.3 eV off the gap in the median, and up to 1.4. Here k is in the reciprocal axes of the conventional cell."]}, "run_times": {"this_calculation": ["The learned potential PET-OMat, first guess at the structure, which DFT may not use (34 atoms): 12 s on 4 vCPUs (AMD EPYC).", "PBE+D3 single point (34 atoms, 24 k-points, spin-polarised): 36 s on 16 vCPUs (Intel Xeon).", "PBE+D3 relaxation, 3 runs (34 atoms): from 11 s (24 k-points, 5 steps) to 31 s (80 k-points, 3 steps) on 16 vCPUs (AMD EPYC), summing to 58 s.", "PBE+D3 single point with band energies, 3 runs (34 atoms, 24 k-points): from 12 s (bands at 31 k-points) to 54 s (bands at 92 k-points) on 16 vCPUs, summing to 78 s.", "s-dftd3, D3 dispersion energies at several volumes (34 atoms): 1 s on 4 vCPUs (AMD EPYC).", "Together these used 47 vCPU-minutes."]}}